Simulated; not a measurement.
{"formula": "DyZn2", "space_group": "Imma", "property": "surface energy and work function", "of": {"face": "(1 0 1)", "terminations": ["Dy, with Dy at 0.22 Å beneath it as cut", "2 Zn, with 2 Zn at 1.26 Å beneath it as cut"]}, "method": {"name": "r²SCAN on a slab", "program": "our DFT code", "known_error": "In our r²SCAN tests, work functions were 0.2 eV too low on average and up to 0.7 (37 faces of 16 crystals), and five elements' mean surface energies within 21% of measurement; compounds' are untested."}, "notes": ["The surface stress is rough: in our test on one face of a metal, it went from 0.8 to 1.9 N/m with the mesh and the thickness.", "The cut breaks 39.1 Dy–Zn (3.02 to 3.20 Å) and 6.5 Zn–Zn (2.55 Å) bonds per nm², for the two new faces together.", "The slab's two sides differ, so its energy and stress are their means, and any pair of numbers is in the order of the terminations.", "The slab is bare and stoichiometric. A learned potential (PET-OMat) chose its cut and starting positions, from which r²SCAN relaxed it, with its middle held. A reconstruction may have been missed, and no other thickness was tried.", "The remaining notes are on the crystal's structure and ground state.", "Dy is calculated as trivalent, with its 4f electrons held in the core, so their moment and levels are left out. Its PAW file is pslibrary's, regenerated with an added f projector that was set by agreement with VASP."], "caution": "The crystal's structure or ground state is in some doubt; see the notes after the results.", "values": {"mean_surface_energy_J_per_m2": 1.48, "work_function_eV": [2.89, 3.75], "mean_tensile_surface_stress_averaged_over_directions_N_per_m": 0.2, "outer_atoms_move_out_from_slab_middle_A": [{"Dy": -0.2}, {"Zn": -0.24}]}, "structure": {"cell": {"a": 4.422, "b": 7.06, "c": 7.497}, "sites": [["Dy", "4e", 0, 0.25, 0.0284], ["Zn", "8h", 0, 0.0433, 0.6659]], "relaxed_in": "r²SCAN", "starting_structure": "a calculated one from the Materials Project", "slab": {"atoms": 24, "thickness_A": 15.2, "surface_cell": {"a": 5.6, "b": 5.6, "gamma": 101.9}}}, "ground_state": {"method": "r²SCAN", "program": "our DFT code", "energy_above_hull_meV_per_atom": 0, "magnetic_order_without_4f_moments": "none"}, "notes_on_the_results": {"notes": ["Another cut of this face gives 1.54 J/m².", "The remaining notes are on the crystal's structure and ground state.", "Learned potentials relaxed some other structures of this formula and put them higher, and DFT didn't calculate them, so one may still be lower."]}, "run_times": {"this_property": ["The learned potential PET-OMat, first guess at the structure, which DFT may not use (6 atoms): 7 s on 4 vCPUs (Intel Xeon).", "The learned potential PET-OMat, screening and relaxations of candidate slabs, 3 runs (at most 112 atoms): from 40 s (1 face) to 2.0 min (12 faces) on 16 vCPUs, summing to 3.5 min.", "Our DFT code, r²SCAN relaxation in a fixed cell, 4 runs (cell with vacuum): from 16 s (18 atoms, 81 k-points, 4 steps) to 46 s (24 atoms, 49 k-points, 5 steps) on 16 vCPUs, summing to 1.8 min.", "Our DFT code, r²SCAN single point, 7 runs: from 9 s (6 atoms, 13×13×13 k-mesh) to 58 s (24 atoms, 104 k-points, cell with vacuum) on 16 vCPUs, summing to 3.2 min.", "Together these used 2.3 vCPU-hours.", "These runs were for 4 cuts of its faces together."]}}